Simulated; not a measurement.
{"material": "amorphous La₆₆Ba₃₄ oxide", "nominal_atomic_percent": {"Ba": 14.59, "La": 28.33, "O": 57.08}, "how_its_cells_were_made": "The learned potential PET-MAD-S 1.6 cooled 6 melts of about 99 atoms (starting temperature 4000 to 4200 K) at 88 to 93 K/ps, with its pressure corrected to DFT's, to 45% of their starting temperature, and then to 300 K in a few ps. VASP, in r²SCAN+rVV10 without spin, then relaxed each glass's atoms and volume at 0 K. Springs kept the hot anions from pairing. So fast a quench leaves more disorder than a real glass has, and the composition may really crystallise or unmix.", "cell": "Number 3 of 6. One cell's values scatter about the glass's.", "atoms_in_the_cell": {"Ba": 14, "La": 28, "O": 56}, "structure": {"method": "A learned potential's quench, last relaxed in r²SCAN+rVV10 by our DFT code.", "cubic_cell_side_angstrom": 12.37, "positions_angstrom": {"Ba": [[2.2, 7.21, 1.74], [3.58, 3.82, 8.68], [8.69, 9.5, 3.87], [6.66, 0.78, 0.01], [5.08, 8.26, 6.11], [8.7, 6.02, 6.11], [4.22, 9.77, 10.98], [0.29, 10.19, 11.67], [7.46, 6.4, 0.27], [11.72, 10.54, 8.46], [11.12, 0.37, 1.91], [2.39, 9.49, 4.49], [8.37, 10.03, 8.06], [10.16, 7.34, 9.97]], "La": [[1.27, 3.31, 1.79], [6.16, 6.93, 9.02], [8.12, 9.96, 11.95], [2.41, 5.44, 5.15], [4.85, 2.26, 2.88], [8.34, 3.49, 3.05], [2.5, 1.08, 11.13], [10.38, 3.91, 12.14], [2.37, 12.02, 2.19], [1.08, 5.41, 11.07], [8.97, 1.33, 6.56], [5.15, 5.64, 3.02], [11.76, 8.08, 5.65], [5.69, 11.98, 5.25], [2.62, 1.73, 5.61], [11.14, 5.93, 2.85], [11.77, 2.92, 4.76], [12.19, 5.02, 7.75], [4.65, 3.91, 12.18], [12.28, 1.79, 8.52], [2.66, 11.55, 8.01], [9.77, 0.24, 10.56], [5.89, 3.68, 6.19], [7.55, 3.75, 9.78], [5.43, 9.26, 2.01], [11.86, 11.67, 5.26], [5.96, 0.63, 8.77], [1.92, 7.93, 8.53]], "O": [[10.36, 0.95, 4.52], [10.04, 4.39, 4.33], [4.06, 10.75, 6.41], [3.75, 7.24, 3.96], [5.07, 7.06, 1.24], [10.8, 6.88, 7.55], [7.77, 8.72, 1.56], [7.01, 5.07, 7.9], [10.39, 10.08, 6.02], [8.93, 2.3, 11.24], [11.87, 4.13, 10.01], [5.98, 10.69, 0.3], [6.95, 4.84, 4.37], [10.27, 0.26, 8.08], [9.22, 11.9, 0.39], [0.85, 0.4, 6.75], [9.27, 5.05, 1.55], [0.54, 11.01, 3.39], [3.04, 9.78, 1.52], [11.25, 2.79, 1.76], [7.36, 2.34, 7.86], [1.06, 9.69, 6.7], [1.3, 3.59, 6.4], [6.32, 3.7, 1.57], [7.27, 8.01, 7.14], [0.48, 7.66, 10.53], [1.87, 5.57, 8.96], [4.33, 5.41, 6.61], [7.3, 11.97, 6.92], [10.82, 3.03, 7.0], [4.63, 1.5, 6.85], [3.94, 3.48, 4.59], [5.77, 5.25, 10.69], [1.25, 1.65, 3.55], [3.89, 0.35, 3.91], [9.98, 7.44, 4.27], [3.4, 4.54, 1.89], [6.77, 1.8, 4.25], [4.09, 12.0, 9.91], [2.47, 3.47, 11.47], [1.83, 10.14, 9.67], [3.89, 1.44, 0.87], [7.55, 11.81, 10.15], [1.08, 0.24, 0.48], [6.12, 9.88, 4.16], [12.2, 0.21, 10.2], [5.62, 2.34, 10.5], [2.21, 1.64, 8.88], [0.61, 7.56, 3.66], [10.22, 10.0, 10.49], [1.11, 6.69, 6.55], [7.53, 8.21, 10.43], [0.08, 5.31, 0.8], [0.63, 4.59, 3.62], [9.01, 5.29, 10.86], [4.18, 8.22, 8.81]]}}, "density": {"method": "The volume that VASP's r²SCAN+rVV10 gave after the learned potential's quench.", "known_error": "It was 4% from the measured density (root mean square) in 45 oxide glasses and dense films.", "g_per_cm3": 5.89}, "thermal_conductivity": {"method": "Calculated by the harmonic theory of Allen and Feldman, in r²SCAN+rVV10 without spin, by our plane-wave PAW DFT code. That relaxed the cell's atoms again at its volume, to 0.003 eV/Å, and found its force constants by perturbation theory, at 500 eV and Γ. They were interpolated to 4×4×4 wavevectors, with the long-ranged forces of the Born charges. A mode's diffusivity sums its couplings to the others by the heat flux, and we gave that sum's delta function a Gaussian's standard deviation of 0.69 meV, which is four spacings of the lower half of the modes. The modes have Bose–Einstein statistics, and the structure is frozen at every temperature. Anharmonicity, the long free paths of sound waves, any electrons' heat and a film's interfaces are left out.", "known_error": "It usually reads low, and it failed its check on films. For about 55 bulk oxide glasses at room temperature, it gave a median 0.8 of the measured value, and 0.65 to 1.1 for eight in ten. About a quarter of those were measured as diffusivities, which we multiplied by our own heat capacities. For 19 oxide and nitride films the median was 0.8 too, but that range was 0.5 to 1.6, and it predicted the changes between one laboratory's films no better than assuming none. In–Zn and In–Ga–Zn oxides read 0.45 to 0.75, and no oxide of Hf or Zr could be checked. Other temperatures are nearly unchecked, and the cold values can be much lower still, as Si₃N₄'s was at 100 K.", "at_300_k_w_per_m_k": 0.617, "along_x_y_and_z_at_300_k_w_per_m_k": [0.625, 0.632, 0.594], "by_temperature_w_per_m_k": {"100 K": 0.394, "150 K": 0.497, "200 K": 0.557, "250 K": 0.594, "300 K": 0.617, "400 K": 0.643, "500 K": 0.656, "600 K": 0.664}}, "dielectric_response": {"method": "Perturbation theory in r²SCAN+rVV10 by our DFT code, on a shifted 2×2×2 mesh, with the ions' part from the harmonic modes at Γ. One soft mode can dominate that part in a cell.", "known_error": "These weren't themselves checked against measurements. In 356 oxide cells both constants were a median 2% above those of a method in VASP, whose static constant erred by about 25% against measured oxides. That one was 1.6 to 1.8 times too high for five of nine films with much La or Zr, and only 0.4 to 0.6 of the four highest measured constants, those of Nb₂O₅, SrTa₂O₆, LaLuO₃ and a bismuth borate.", "electronic_dielectric_constant": 4.08, "static_dielectric_constant": 24.7, "mean_born_charges_e": {"Ba": 2.67, "La": 3.92, "O": -2.63}}, "run_times": ["r²SCAN+rVV10 relaxation, perturbation theory with a field and Allen–Feldman sums in our DFT code (98 atoms): 721 s on 16 vCPUs (AMD EPYC)."]}